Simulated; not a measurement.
{"material": "amorphous SiO₂/largely crystalline HfO₂ with an oxide layer of 75% Yb and 25% Ba", "family": "dipole layers between amorphous silica and largely crystalline hafnia", "design": {"dopant": "Ba", "codopant": "Yb", "share": 75}, "added_cations_1e14_per_cm2": {"Ba": 1.81, "Yb": 5.44}, "method": "Learned potentials made this structure. NEP89 quenched the two films, and PET-MAD relaxed them, and then, with every mass set to 25 u, melted the middle of the stack at 5000 K, held it at 3200 K for 4.5 ps, cooled it to 1400 K in 9 ps and then to 100 K, and relaxed it. r²SCAN in VASP at 420 eV (PAW, Γ point, dipole correction) then relaxed it for up to 12 steps, towards 0.12 eV/Å. Atoms tagged 0 stayed where the potentials put them, and those tagged 2 moved as one body. A threshold shift is the vacuum step of a blank, which is the same stack with a layer of HfO₂, less this stack's. The learned potential is poor for open 4f shells, so it melted Lu in place of Yb, and only the DFT relaxation tells the two apart. There Yb is trivalent, with its 4f electrons held in the core, so their levels are left out of the gap. Our DFT code has no PAW file of Eu, Gd or Yb with 4f in the core, so VASP calculated these cells. The undoped ones are our DFT code's.", "check_against_measurements": "This method missed its check: for six elements, differences between mean shifts were 0.32 V off, where 0.25 was allowed and predicting no change gives 0.44. That supports a large change's direction, and not its size. The other quantities are unchecked. No measured shift was compared for Ba. No measured shift was compared for Yb.", "limits": "There is no silicon channel, gate metal or fixed charge, and the layer was put at the interface by hand. The potentials have no explicit long-range electrostatics. PET-MAD's energies favour large dipoles more than r²SCAN's do, so it probably exaggerates differences between layers. The slab's free faces can set its gap. The melt's height is fixed by an assumed volume for each oxide, which the added thickness mostly repeats.", "note": "This is one small glass. Its step scatters from glass to glass by 0.6 to 1.2 V, depending on the layer, so only the mean of many is a prediction. A state's shares are of its weight inside VASP's PAW spheres, and another division would give other shares.", "zero_of_the_shifts": "The blank only adds HfO₂ to HfO₂, which should shift nothing, yet its vacuum step lies 0.26 ± 0.05 V from that of the stack with no layer, for an unknown cause. So the zero of these shifts is unsure by about that much, and those from the blank were mostly more negative than the measured ones.", "threshold_shift_of_all_cells_V": {"mean": -0.688, "standard_error": 0.084, "cells": 128, "mean_from_the_stack_with_no_layer": -0.423}, "r2SCAN": {"vacuum_step_hafnia_less_silica_eV": -1.746, "slab_gap_eV": 3.335, "highest_filled_state_shares": {"O": 0.98, "Si": 0.01, "Hf": 0.0, "Ba": 0.01, "Yb": 0.0}, "lowest_empty_state_shares": {"O": 0.15, "Si": 0.0, "Hf": 0.85, "Ba": 0.0, "Yb": 0.0}, "threshold_shift_V": 0.154, "largest_force_left_eV_per_angstrom": 0.257, "dopants": {"Ba": {"effective_coordination_number": 5.14, "oxygen_bond_angstrom": 2.698, "share_of_its_oxygens_on_Si": 0.64, "share_of_its_oxygens_on_Hf": 0.45}, "Yb": {"effective_coordination_number": 5.29, "oxygen_bond_angstrom": 2.19, "share_of_its_oxygens_on_Si": 0.25, "share_of_its_oxygens_on_Hf": 0.75}}, "Si_O_Si_bridges": 44, "oxygens_on_one_Si": 8, "O_O_bonds": 0}, "structure_from_the_learned_potentials": {"cell_angstrom": [10.5, 10.5, 29.0], "elements": "O O O Si O O Si O O Si Si Si O O Si Si O Si O Si O Si Si Si O O Si O Si O O O Si Si O O Si O O Si O O Si O O O O O O O O O O Si O Si Si O O Si O O O O O O O O Si O O O O O O O Hf Hf Hf Hf Hf Hf O Hf O Hf O O O O Hf O Hf O O O Hf O O Hf O O O O O O Hf Hf O O O O Hf Hf O O O O O O O O O O Hf O O O O O Hf Hf Hf Hf O Hf O Hf O O O O O Hf O O O O Ba Yb O Yb O O Yb O O Yb O Yb Yb Ba O", "tags": "1001000010000011101111011111001000101000010000101111001100011000011101012112222121111112122211222211221111112121212121112122212122112222121212211111111111111111111", "positions_angstrom": [[2.739, 2.027, 12.262], [1.394, 6.51, 7.376], [8.62, 4.161, 5.119], [0.572, 6.741, 10.996], [8.257, 10.079, 8.659], [5.277, 7.773, 5.591], [3.845, 8.242, 6.159], [9.301, 0.424, 6.557], [4.931, 8.56, 9.938], [4.896, 7.31, 8.87], [1.675, 0.043, 8.745], [8.517, 4.153, 8.247], [9.757, 8.275, 7.29], [2.667, 0.768, 7.708], [7.556, 0.78, 9.59], [8.95, 0.501, 12.025], [4.22, 3.037, 13.98], [6.628, 7.547, 6.445], [4.5, 6.076, 9.837], [3.357, 1.134, 11.018], [4.166, 2.074, 9.968], [7.879, 3.081, 13.347], [4.367, 3.67, 6.162], [5.442, 9.484, 11.133], [8.543, 9.428, 11.99], [10.149, 5.355, 11.351], [8.539, 5.297, 11.146], [0.399, 7.614, 12.288], [2.022, 5.938, 5.994], [6.277, 7.185, 8.012], [7.906, 1.458, 12.998], [3.202, 4.806, 6.027], [3.911, 0.792, 6.697], [8.727, 9.536, 7.208], [6.692, 2.161, 9.219], [3.847, 7.892, 7.763], [7.76, 8.097, 12.463], [3.892, 2.138, 5.739], [4.679, 3.568, 7.751], [0.535, 7.675, 8.097], [0.061, 2.708, 6.288], [7.954, 4.112, 12.106], [7.195, 4.681, 5.79], [7.486, 8.92, 6.377], [1.434, 8.998, 8.341], [0.747, 5.16, 5.277], [8.765, 1.184, 10.582], [3.81, 9.864, 5.916], [10.48, 7.202, 9.538], [6.465, 0.018, 10.494], [6.178, 8.651, 12.331], [3.393, 10.126, 15.79], [7.202, 4.192, 7.327], [10.064, 4.243, 5.939], [9.597, 6.781, 16.654], [3.587, 6.043, 11.266], [5.148, 2.332, 8.68], [7.341, 6.294, 5.728], [0.371, 0.977, 8.544], [3.057, 3.587, 12.972], [2.233, 0.272, 10.243], [2.702, 7.331, 5.404], [9.688, 4.899, 7.39], [8.979, 2.593, 8.364], [5.714, 4.137, 5.312], [2.095, 6.31, 10.673], [3.546, 4.452, 11.725], [8.201, 4.879, 9.631], [9.943, 1.676, 7.412], [4.028, 6.909, 12.514], [5.21, 1.019, 7.693], [4.272, 10.477, 11.814], [10.082, 0.766, 23.881], [10.357, 0.64, 12.727], [6.609, 1.916, 19.472], [1.332, 3.159, 21.865], [3.085, 4.576, 22.346], [1.332, 1.913, 23.453], [8.338, 7.158, 23.456], [10.057, 5.52, 18.069], [6.584, 4.577, 22.346], [8.383, 2.894, 19.834], [3.482, 2.252, 16.404], [1.516, 8.444, 19.674], [10.12, 4.219, 20.185], [1.63, 3.413, 16.229], [6.235, 7.456, 18.923], [8.344, 8.407, 21.873], [6.787, 3.532, 14.448], [1.334, 5.686, 22.066], [10.085, 9.822, 22.359], [1.336, 8.408, 21.873], [1.258, 2.815, 19.667], [8.572, 6.515, 19.166], [10.088, 8.454, 23.835], [3.084, 8.456, 23.829], [8.334, 1.911, 23.451], [3.082, 3.209, 23.821], [3.47, 7.378, 19.114], [6.756, 5.565, 18.504], [10.083, 3.207, 23.826], [4.833, 0.438, 22.062], [10.111, 9.21, 20.064], [3.03, 5.028, 16.505], [6.633, 9.573, 15.836], [6.703, 5.246, 16.532], [4.848, 8.799, 19.674], [2.961, 5.526, 18.515], [4.835, 5.69, 22.058], [1.248, 1.798, 17.74], [6.581, 3.208, 23.817], [3.038, 4.371, 20.224], [3.082, 9.824, 22.355], [8.195, 8.411, 19.704], [3.088, 6.014, 23.874], [6.646, 4.402, 20.247], [8.336, 0.434, 22.067], [8.347, 4.12, 18.201], [8.745, 1.618, 16.736], [1.564, 9.67, 18.107], [3.083, 0.768, 23.877], [6.635, 9.598, 20.303], [1.331, 0.436, 22.068], [4.831, 3.164, 21.862], [6.583, 9.825, 22.354], [1.367, 4.229, 18.243], [6.585, 6.014, 23.873], [8.298, 9.527, 18.066], [8.339, 3.159, 21.865], [8.336, 5.687, 22.062], [8.08, 3.452, 16.186], [4.91, 3.01, 19.764], [4.832, 1.914, 23.447], [4.837, 7.16, 23.452], [10.084, 6.012, 23.878], [10.085, 4.574, 22.35], [10.229, 4.196, 16.391], [1.335, 7.159, 23.457], [4.864, 4.559, 18.39], [6.586, 8.456, 23.826], [3.064, 9.629, 20.313], [4.835, 8.412, 21.87], [6.581, 0.767, 23.875], [3.028, 0.534, 17.564], [9.18, 3.217, 14.341], [4.785, 10.221, 18.256], [8.043, 7.674, 13.984], [3.267, 1.922, 19.346], [4.865, 8.091, 14.636], [9.913, 1.109, 14.683], [7.905, 6.761, 11.511], [4.989, 3.848, 15.867], [1.912, 4.127, 13.988], [6.308, 2.498, 16.771], [6.694, 0.476, 17.365], [1.317, 1.758, 15.07], [9.972, 9.872, 15.854], [8.458, 8.486, 15.942], [1.086, 6.654, 18.852], [10.143, 0.235, 17.865], [3.179, 1.167, 14.437], [0.002, 6.025, 14.13], [9.968, 1.675, 19.648]]}, "structure_after_r2SCAN": {"cell_angstrom": [10.5, 10.5, 29.0], "elements": "O O O Si O O Si O O Si Si Si O O Si Si O Si O Si O Si Si Si O O Si O Si O O O Si Si O O Si O O Si O O Si O O O O O O O O O O Si O Si Si O O Si O O O O O O O O Si O O O O O O O Hf Hf Hf Hf Hf Hf O Hf O Hf O O O O Hf O Hf O O O Hf O O Hf O O O O O O Hf Hf O O O O Hf Hf O O O O O O O O O O Hf O O O O O Hf Hf Hf Hf O Hf O Hf O O O O O Hf O O O O Ba Yb O Yb O O Yb O O Yb O Yb Yb Ba O", "tags": "1001000010000011101111011111001000101000010000101111001100011000011101012112222121111112122211222211221111112121212121112122212122112222121212211111111111111111111", "positions_angstrom": [[2.895, 1.984, 12.254], [1.394, 6.51, 7.376], [8.62, 4.161, 5.119], [0.638, 6.667, 10.97], [8.257, 10.079, 8.659], [5.277, 7.773, 5.591], [3.845, 8.242, 6.159], [9.301, 0.424, 6.557], [4.955, 8.548, 9.952], [4.896, 7.31, 8.87], [1.675, 0.043, 8.745], [8.517, 4.153, 8.247], [9.757, 8.275, 7.29], [2.667, 0.768, 7.708], [7.568, 0.78, 9.591], [9.107, 0.355, 11.914], [4.561, 2.961, 13.862], [6.628, 7.547, 6.445], [4.543, 6.053, 9.809], [3.413, 1.069, 10.998], [4.184, 2.036, 9.958], [8.181, 2.865, 13.274], [4.367, 3.67, 6.162], [5.519, 9.432, 11.151], [8.682, 9.292, 11.838], [10.235, 5.263, 11.278], [8.622, 5.191, 11.136], [0.462, 7.509, 12.285], [2.022, 5.938, 5.994], [6.277, 7.185, 8.012], [8.115, 1.252, 12.96], [3.202, 4.806, 6.027], [3.911, 0.792, 6.697], [8.727, 9.536, 7.208], [6.694, 2.155, 9.229], [3.847, 7.892, 7.763], [7.899, 7.996, 12.394], [3.892, 2.138, 5.739], [4.679, 3.568, 7.751], [0.535, 7.675, 8.097], [0.061, 2.708, 6.288], [8.132, 3.961, 12.092], [7.195, 4.681, 5.79], [7.486, 8.92, 6.377], [1.434, 8.998, 8.341], [0.747, 5.16, 5.277], [8.823, 1.149, 10.541], [3.81, 9.864, 5.916], [10.525, 7.177, 9.543], [6.499, 0.007, 10.516], [6.314, 8.594, 12.314], [3.927, 9.893, 15.599], [7.202, 4.192, 7.327], [10.064, 4.243, 5.939], [10.118, 6.542, 16.534], [3.667, 6.003, 11.244], [5.148, 2.332, 8.68], [7.341, 6.294, 5.728], [0.371, 0.977, 8.544], [3.327, 3.49, 12.94], [2.274, 0.226, 10.24], [2.702, 7.331, 5.404], [9.688, 4.899, 7.39], [8.979, 2.593, 8.364], [5.714, 4.137, 5.312], [2.158, 6.216, 10.672], [3.708, 4.418, 11.706], [8.194, 4.837, 9.636], [9.943, 1.676, 7.412], [4.118, 6.902, 12.468], [5.21, 1.019, 7.693], [4.338, 10.428, 11.842], [10.73, 0.412, 23.653], [10.566, 0.48, 12.509], [7.262, 1.586, 19.363], [1.98, 2.805, 21.637], [3.733, 4.222, 22.119], [1.98, 1.56, 23.225], [8.986, 6.804, 23.228], [10.648, 5.244, 17.897], [7.232, 4.223, 22.118], [9.025, 2.58, 19.627], [4.041, 1.987, 16.23], [2.154, 8.143, 19.449], [10.752, 3.902, 19.982], [2.176, 3.18, 16.028], [6.868, 7.178, 18.707], [8.992, 8.054, 21.646], [7.156, 3.257, 14.446], [1.982, 5.333, 21.838], [10.733, 9.468, 22.131], [1.984, 8.054, 21.645], [1.885, 2.508, 19.447], [9.183, 6.198, 19.038], [10.736, 8.101, 23.608], [3.732, 8.103, 23.601], [8.982, 1.557, 23.223], [3.73, 2.855, 23.594], [4.089, 7.091, 18.879], [7.367, 5.285, 18.351], [10.731, 2.853, 23.599], [5.481, 0.084, 21.834], [10.747, 8.897, 19.856], [3.631, 4.777, 16.353], [7.137, 9.35, 15.782], [7.314, 4.981, 16.402], [5.471, 8.5, 19.452], [3.556, 5.23, 18.344], [5.483, 5.337, 21.83], [1.844, 1.502, 17.554], [7.229, 2.854, 23.589], [3.666, 4.059, 20.024], [3.73, 9.471, 22.127], [8.829, 8.104, 19.501], [3.736, 5.66, 23.647], [7.262, 4.077, 20.045], [8.984, 0.081, 21.839], [8.95, 3.85, 18.045], [9.304, 1.366, 16.608], [2.178, 9.386, 17.913], [3.731, 0.414, 23.65], [7.263, 9.278, 20.089], [1.979, 0.082, 21.84], [5.479, 2.81, 21.635], [7.231, 9.472, 22.127], [1.973, 3.936, 18.05], [7.233, 5.66, 23.646], [8.912, 9.251, 17.892], [8.987, 2.805, 21.637], [8.984, 5.334, 21.835], [8.581, 3.178, 16.088], [5.564, 2.702, 19.535], [5.48, 1.56, 23.219], [5.485, 6.807, 23.225], [10.732, 5.658, 23.651], [10.733, 4.22, 22.123], [10.777, 3.93, 16.238], [1.983, 6.805, 23.229], [5.469, 4.294, 18.214], [7.234, 8.102, 23.599], [3.697, 9.302, 20.108], [5.483, 8.059, 21.643], [7.229, 0.414, 23.647], [3.619, 0.278, 17.369], [9.556, 2.997, 14.18], [5.364, 9.943, 18.074], [8.211, 7.539, 13.898], [3.896, 1.643, 19.138], [5.246, 7.789, 14.651], [10.436, 0.914, 14.516], [7.958, 6.639, 11.478], [5.505, 3.588, 15.817], [2.23, 4.031, 14.007], [6.842, 2.27, 16.798], [7.303, 0.23, 17.293], [1.868, 1.526, 14.869], [10.492, 9.634, 15.649], [8.94, 8.264, 15.802], [1.703, 6.355, 18.652], [10.76, -0.074, 17.672], [3.755, 0.933, 14.228], [0.259, 5.745, 14.028], [10.594, 1.373, 19.446]]}, "run_times": ["melt and quench of 2 cells with the learned potential PET-MAD, 64 runs (163 atoms): 3,443 to 9,035 s each on 4 vCPUs (AMD EPYC, Intel Xeon).", "r²SCAN relaxation in VASP, 128 runs (163 atoms): 1,469 to 5,126 s each on 16 vCPUs (AMD EPYC, Intel Xeon).", "HSE06 single point in VASP, 4 runs (163 atoms): 1,320 to 2,649 s each on 16 vCPUs (AMD EPYC, Intel Xeon)."]}